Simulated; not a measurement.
{"formula": "KTh2Se6", "space_group": "Immm", "property": "orbital make-up of the electronic states", "method": {"name": "r²SCAN+rVV10, with Löwdin's projections of the states", "program": "our DFT code", "known_error": "In our tests on 61 crystals, our DFT code and VASP agreed within 0.05 eV on a centre and 1 point on a share nine times in ten, but another choice of orbitals often changes a share by 10 to 60% of itself, and typically moves a centre by 0.1 eV, or by 0.3 for an early metal's d and 0.7 for a metal's p."}, "notes": ["Our DFT code projects the states on free atoms' orbitals, made orthogonal by Löwdin's method, and our own script averages over energy, so counts and shares are approximate.", "A shell's centre is the mean energy of the middle 80% of its filled states, over all its element's atoms, and its marks are the means around their 10% and 90% points. Its count includes its share of the bonds, so a formally empty shell has one too.", "Energies are from the Fermi level, and states are counted down to −12 eV, or −17 for K 3p, Th 6d and Se 4p. A shell may have gaps between its marks, so its centre is a mean and needn't be a level. Weight in a distant band can pull a mark far out, and the centre too.", "Densities of states are of both spins, and are converged to about 5%, except beside narrow peaks and in dips. Those at the Fermi level are averaged over about 0.1 eV, so beside a steep edge they take in its tail.", "The empty d shell of K isn't projected on, though those of Ca, Sr and Ba are. So the other atoms' figures take in part of that weight, and can read up to about a fifth higher than they would beside one of those three.", "The rest of the states lies in shells that aren't named, such as most elements' outer s, or in no orbital, as between the atoms. Most metals' empty p shells aren't projected on, so their neighbours' counts and shares take in part of that weight.", "The d shell of Th is wide enough to take in part of the neighbours' states, so its weight in the filled states and at the Fermi level can be too high.", "The f shell of Th is empty in the free atom, so its count is mixed in from other states, and its weight in the filled states and at the Fermi level depends much on the projection.", "These states are calculated without spin–orbit coupling, which would split Se 4p, Th 5f and Th 6d."], "values": {"filled_shells": {"K 3p": {"electrons_per_atom": 6.0, "centre_eV": -14.08, "lower_mark_eV": -14.3, "upper_mark_eV": -13.7}, "Th 6d": {"electrons_per_atom": 2.3, "centre_eV": null, "lower_mark_eV": null, "upper_mark_eV": -1.9}, "Th 5f": {"electrons_per_atom": 0.6, "centre_eV": -2.14, "lower_mark_eV": -3.7, "upper_mark_eV": -1.4}, "Se 4p": {"electrons_per_atom": 4.4, "centre_eV": -2.77, "lower_mark_eV": -4.7, "upper_mark_eV": -1.4}}, "states_at_the_fermi_level_per_eV_per_atom": 0.08, "mean_states_per_eV_per_atom_in_ranges_from_the_fermi_level": {"−1.5 to 0 eV": 0.23, "−0.3 to 0 eV": 0.089, "0 to 0.3 eV": 0.081, "0 to 1.5 eV": 0.11}, "shares_at_the_fermi_level_percent": {"Se 4p": 84, "Th 5f": 6, "Th 6d": 3, "the rest": 7}, "states_at_the_fermi_level_per_eV_per_atom_of_its_element": {"Th 6d": 0.009, "Th 5f": 0.022, "Se 4p": 0.1}}, "structure": {"cell": {"a": 4.214, "b": 5.564, "c": 21.825}, "sites": [["K", "2a", 0, 0, 0], ["Th", "4j", 0.5, 0, 0.3237], ["Se", "4i", 0, 0, 0.2275], ["Se", "8l", 0, 0.2456, 0.399]], "relaxed_in": "r²SCAN+rVV10", "starting_structure": "a calculated one from the Materials Project"}, "ground_state": {"method": "r²SCAN+rVV10", "program": "our DFT code", "energy_above_hull_meV_per_atom": 0, "magnetic_order": "none"}, "notes_on_the_results": {"notes": ["Part of Th 6d lies far down, among the s bands, which pull its lower mark down to −12.7 eV, and can pull its centre too, which comes out at −4.17 eV, so neither is given as a value.", "Within 1.5 eV of the Fermi level the density of states, per eV and atom and averaged over about 0.1 eV, is highest (1.13) at the lower end of that range. Within 1.5 eV of the Fermi level it is lowest (0.080) at the Fermi level."]}, "run_times": {"this_property": ["Our DFT code, r²SCAN+rVV10 single point with density of states (9 atoms, 9×9×9 k-mesh, 16×16×16 k-mesh for the density of states): 62 s on 16 vCPUs (AMD EPYC)."]}}